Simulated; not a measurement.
{"material": "amorphous SiO₂/largely crystalline HfO₂ with an oxide layer of 75% Sm and 25% Ga", "family": "dipole layers between amorphous silica and largely crystalline hafnia", "design": {"dopant": "Sm", "codopant": "Ga", "share": 25}, "added_cations_1e14_per_cm2": {"Ga": 1.81, "Sm": 5.44}, "method": "Learned potentials made this structure. NEP89 quenched the two films, and PET-MAD relaxed them, and then, with every mass set to 25 u, melted the middle of the stack at 5000 K, held it at 3200 K for 4.5 ps, cooled it to 1400 K in 9 ps and then to 100 K, and relaxed it. r²SCAN in our DFT code at 500 eV (PAW, Γ point, dipole correction) then relaxed it for up to 12 steps, towards 0.12 eV/Å. Atoms tagged 0 stayed where the potentials put them, and those tagged 2 moved as one body. The undoped stacks' and crystalline oxides' values were calculated beforehand in our DFT code, with the same PAW files. A threshold shift is the vacuum step of a blank, which is the same stack with a layer of HfO₂, less this stack's. The learned potential is poor for open 4f shells, so it melted Y in place of Sm, and only the DFT relaxation tells the two apart. There Sm is trivalent, with its 4f electrons held in the core, so their levels are left out of the gap.", "check_against_measurements": "This method missed its check: for six elements, differences between mean shifts were 0.32 V off, where 0.25 was allowed and predicting no change gives 0.44. That supports a large change's direction, and not its size. The other quantities are unchecked. No measured shift was compared for Ga. No measured shift was compared for Sm.", "limits": "There is no silicon channel, gate metal or fixed charge, and the layer was put at the interface by hand. The potentials have no explicit long-range electrostatics. PET-MAD's energies favour large dipoles more than r²SCAN's do, so it probably exaggerates differences between layers. The slab's free faces can set its gap. The melt's height is fixed by an assumed volume for each oxide, which the added thickness mostly repeats.", "note": "This is one small glass. Its step scatters from glass to glass by 0.6 to 1.2 V, depending on the layer, so only the mean of many is a prediction. A state's shares are as our DFT code divides it among the atoms, and another division would give other shares.", "caution": "Some of these results are doubtful; see the notes after them.", "zero_of_the_shifts": "The blank only adds HfO₂ to HfO₂, which should shift nothing, yet its vacuum step lies 0.26 ± 0.05 V from that of the stack with no layer, for an unknown cause. So the zero of these shifts is unsure by about that much, and those from the blank were mostly more negative than the measured ones.", "threshold_shift_of_all_cells_V": {"mean": -0.354, "standard_error": 0.072, "cells": 126, "mean_from_the_stack_with_no_layer": -0.102}, "r2SCAN": {"vacuum_step_hafnia_less_silica_eV": -1.729, "slab_gap_eV": 4.328, "highest_filled_state_shares": {"Si": 0.01, "O": 0.96, "Hf": 0.02, "Ga": 0.0, "Sm": 0.02}, "lowest_empty_state_shares": {"Si": 0.0, "O": 0.4, "Hf": 0.6, "Ga": 0.0, "Sm": 0.0}, "threshold_shift_V": 0.036, "largest_force_left_eV_per_angstrom": 0.129, "dopants": {"Ga": {"effective_coordination_number": 4.23, "oxygen_bond_angstrom": 1.865, "share_of_its_oxygens_on_Si": 0.11, "share_of_its_oxygens_on_Hf": 0.78}, "Sm": {"effective_coordination_number": 5.38, "oxygen_bond_angstrom": 2.335, "share_of_its_oxygens_on_Si": 0.5, "share_of_its_oxygens_on_Hf": 0.5}}, "Si_O_Si_bridges": 43, "oxygens_on_one_Si": 10, "O_O_bonds": 0}, "structure_from_the_learned_potentials": {"cell_angstrom": [10.5, 10.5, 29.0], "elements": "Si O O O O O Si O O O O O Si Si O Si O O O Si O O O Si O Si Si Si O O Si Si O Si Si Si O O O Si Si O Si O O Si O O O O O Si O Si O O O O Si O Si O Si O O O O O O O O O O O O O O O Hf Hf O O O O O Hf Hf Hf Hf O O O O O O O Hf O Hf Hf O Hf O Hf Hf O O O O O Hf O O O O O O Hf O O O Hf O O Hf Hf O Hf O O Hf O Hf Hf O Hf O O O O O O Hf Hf Ga Sm O O Sm Ga O O O O Sm O Sm O Sm O O O Sm O", "tags": "11011111001111111000010010000111011000100000100000101010101000101110011111122212122121211121221121222221222111211212211212111112221221221112221111111111111111111111", "positions_angstrom": [[9.758, 2.646, 11.496], [2.647, 5.313, 13.432], [5.498, 1.942, 7.753], [5.613, 8.152, 11.909], [9.485, 4.179, 11.049], [3.766, 7.884, 9.868], [2.583, 6.886, 9.416], [4.362, 4.458, 15.323], [8.62, 5.064, 6.654], [3.021, 6.167, 7.96], [3.11, 1.614, 12.362], [7.268, 5.496, 11.614], [4.99, 8.732, 10.516], [6.902, 1.98, 12.852], [3.283, 7.726, 12.876], [9.765, 7.378, 12.698], [4.498, 9.432, 14.207], [2.45, 4.68, 5.75], [6.457, 4.384, 7.982], [3.416, 8.642, 6.214], [3.221, 0.674, 7.393], [8.336, 5.789, 9.159], [1.993, 8.897, 7.01], [6.089, 3.212, 6.931], [9.056, 10.426, 18.2], [8.752, 9.887, 7.276], [2.376, 6.126, 6.445], [6.188, 8.374, 7.765], [5.011, 3.895, 5.928], [3.793, 1.823, 9.866], [2.278, 6.503, 12.431], [4.283, 1.251, 11.302], [9.232, 0.253, 5.976], [8.592, 5.528, 10.739], [2.751, 4.502, 14.855], [0.744, 7.982, 7.537], [3.233, 3.182, 7.746], [9.786, 8.64, 7.448], [1.16, 7.601, 9.073], [7.53, 5.58, 7.769], [8.826, 3.444, 6.555], [0.48, 1.343, 7.593], [0.002, 1.269, 6.034], [3.533, 9.895, 5.184], [0.924, 7.279, 12.958], [3.462, 3.5, 6.147], [7.404, 2.807, 6.083], [4.726, 8.61, 7.148], [8.807, 0.345, 8.595], [3.287, 2.171, 5.24], [5.528, 6.956, 14.241], [3.953, 1.818, 8.295], [8.42, 1.962, 12.135], [2.821, 0.724, 5.787], [2.323, 6.089, 10.859], [9.991, 2.781, 5.627], [5.71, 1.871, 11.713], [9.069, 2.975, 8.097], [4.84, 8.12, 13.34], [6.768, 6.92, 7.347], [9.789, 1.638, 8.654], [0.836, 6.633, 6.607], [1.811, 1.931, 13.324], [7.237, 9.408, 7.102], [4.409, 10.163, 10.979], [10.251, 1.84, 10.169], [9.108, 6.428, 13.866], [3.229, 7.18, 5.533], [1.272, 0.677, 5.273], [9.53, 6.785, 11.226], [9.358, 8.885, 12.98], [6.128, 8.688, 9.364], [1.106, 3.443, 18.096], [8.932, 5.278, 20.091], [8.979, 1.771, 20.124], [10.038, 5.308, 23.767], [1.981, 5.314, 23.806], [7.549, 3.566, 21.998], [2.489, 1.869, 18.407], [0.833, 0.059, 23.387], [5.875, 4.381, 17.706], [10.076, 3.558, 21.809], [1.982, 8.808, 23.806], [6.434, 10.383, 17.904], [4.783, 5.32, 23.748], [10.36, 0.124, 19.785], [3.414, 8.813, 22.272], [10.202, 3.479, 19.645], [2.216, 5.27, 18.237], [6.283, 1.976, 16.405], [4.784, 1.82, 23.75], [0.949, 8.877, 19.761], [10.075, 7.06, 21.81], [4.824, 7.065, 21.789], [0.902, 5.294, 19.796], [6.23, 2.013, 19.32], [8.666, 5.316, 22.294], [6.277, 5.33, 19.975], [8.666, 1.816, 22.294], [0.834, 7.061, 23.388], [7.552, 7.068, 21.998], [6.074, 0.068, 23.381], [4.783, 8.817, 23.746], [2.497, 8.717, 18.307], [0.835, 3.56, 23.388], [2.295, 0.06, 21.988], [4.823, 3.563, 21.793], [3.776, 0.0, 18.365], [7.54, 5.738, 16.161], [3.652, 5.348, 20.101], [6.076, 3.567, 23.381], [1.166, 7.094, 18.008], [7.88, 8.745, 16.21], [7.223, 5.318, 23.811], [3.752, 1.891, 20.109], [2.298, 3.563, 21.991], [10.039, 8.816, 23.766], [7.644, 8.79, 18.43], [8.64, 3.507, 18.148], [1.985, 1.809, 23.806], [6.392, 7.132, 18.141], [6.076, 7.068, 23.378], [3.622, 3.651, 18.173], [3.027, 9.026, 16.36], [5.016, 7.072, 19.725], [7.637, 5.316, 18.389], [1.025, 1.77, 19.939], [3.415, 1.813, 22.274], [7.226, 1.819, 23.816], [7.548, 0.069, 22.0], [5.038, 3.722, 19.675], [7.223, 8.819, 23.812], [3.414, 5.315, 22.274], [5.231, 0.216, 19.687], [2.295, 7.063, 21.987], [8.666, 8.819, 22.292], [8.902, 8.755, 20.141], [2.05, 5.246, 16.104], [1.209, 0.205, 17.881], [4.822, 0.066, 21.793], [10.043, 1.81, 23.762], [10.074, 0.056, 21.807], [10.356, 7.08, 19.694], [7.724, 1.675, 17.725], [10.327, 0.053, 16.697], [5.344, 6.307, 16.379], [1.432, 0.563, 14.075], [8.96, 7.018, 18.175], [7.118, 5.364, 13.702], [4.86, 3.152, 16.575], [0.526, 2.532, 12.511], [3.563, 1.78, 16.517], [3.605, 8.599, 20.084], [6.182, 8.887, 19.918], [2.017, 9.092, 14.451], [6.807, 0.652, 13.77], [4.804, 0.07, 16.177], [6.765, 3.326, 13.69], [8.485, 10.137, 14.484], [2.217, 3.042, 14.443], [9.052, 1.194, 16.046], [3.776, 6.896, 18.024], [9.317, 7.139, 15.984], [0.062, 9.061, 15.647]]}, "structure_after_r2SCAN": {"cell_angstrom": [10.5, 10.5, 29.0], "elements": "Si O O O O O Si O O O O O Si Si O Si O O O Si O O O Si O Si Si Si O O Si Si O Si Si Si O O O Si Si O Si O O Si O O O O O Si O Si O O O O Si O Si O Si O O O O O O O O O O O O O O O Hf Hf O O O O O Hf Hf Hf Hf O O O O O O O Hf O Hf Hf O Hf O Hf Hf O O O O O Hf O O O O O O Hf O O O Hf O O Hf Hf O Hf O O Hf O Hf Hf O Hf O O O O O O Hf Hf Ga Sm O O Sm Ga O O O O Sm O Sm O Sm O O O Sm O", "tags": "11011111001111111000010010000111011000100000100000101010101000101110011111122212122121211121221121222221222111211212211212111112221221221112221111111111111111111111", "positions_angstrom": [[9.626, 2.427, 11.522], [3.016, 4.956, 13.148], [5.498, 1.942, 7.753], [5.687, 8.19, 11.786], [9.03, 3.866, 11.117], [3.792, 7.752, 9.843], [2.569, 6.823, 9.388], [4.677, 4.099, 14.94], [8.62, 5.064, 6.654], [3.021, 6.167, 7.96], [2.965, 1.472, 12.31], [7.166, 5.617, 11.57], [4.948, 8.694, 10.436], [6.88, 1.613, 12.841], [3.368, 7.475, 12.67], [9.967, 6.987, 12.615], [4.375, 9.406, 13.861], [2.45, 4.68, 5.75], [6.457, 4.384, 7.982], [3.416, 8.642, 6.214], [3.221, 0.674, 7.393], [8.33, 5.718, 9.156], [1.993, 8.897, 7.01], [6.089, 3.212, 6.931], [9.195, 10.202, 18.004], [8.752, 9.887, 7.276], [2.376, 6.126, 6.445], [6.188, 8.374, 7.765], [5.011, 3.895, 5.928], [3.818, 1.827, 9.873], [2.446, 6.18, 12.298], [4.168, 1.108, 11.278], [9.232, 0.253, 5.976], [8.483, 5.381, 10.729], [3.049, 4.253, 14.628], [0.744, 7.982, 7.537], [3.233, 3.182, 7.746], [9.786, 8.64, 7.448], [1.169, 7.597, 9.075], [7.53, 5.58, 7.769], [8.826, 3.444, 6.555], [0.48, 1.343, 7.593], [0.002, 1.269, 6.034], [3.533, 9.895, 5.184], [1.079, 6.739, 12.989], [3.462, 3.5, 6.147], [7.404, 2.807, 6.083], [4.726, 8.61, 7.148], [8.807, 0.345, 8.595], [3.287, 2.171, 5.24], [5.556, 6.974, 14.13], [3.953, 1.818, 8.295], [8.453, 1.426, 12.17], [2.821, 0.724, 5.787], [2.34, 5.879, 10.717], [9.991, 2.781, 5.627], [5.642, 1.545, 11.767], [9.069, 2.975, 8.097], [4.858, 8.047, 13.158], [6.768, 6.92, 7.347], [9.789, 1.638, 8.654], [0.836, 6.633, 6.607], [1.681, 1.83, 13.285], [7.237, 9.408, 7.102], [4.178, 10.046, 10.86], [10.254, 1.774, 10.176], [9.169, 6.116, 13.728], [3.229, 7.18, 5.533], [1.272, 0.677, 5.273], [9.699, 6.398, 11.156], [9.798, 8.547, 12.883], [6.12, 8.742, 9.335], [1.184, 3.286, 17.853], [9.005, 5.077, 19.866], [9.039, 1.552, 19.85], [10.102, 5.09, 23.537], [2.045, 5.096, 23.576], [7.613, 3.348, 21.768], [2.608, 1.645, 18.162], [0.897, -0.159, 23.157], [5.878, 4.225, 17.507], [10.14, 3.34, 21.58], [2.046, 8.59, 23.577], [6.574, 10.216, 17.765], [4.847, 5.102, 23.518], [10.479, -0.103, 19.58], [3.478, 8.595, 22.042], [10.269, 3.302, 19.408], [2.311, 5.052, 18.131], [6.5, 1.823, 16.274], [4.848, 1.601, 23.52], [1.034, 8.64, 19.505], [10.139, 6.842, 21.58], [4.888, 6.847, 21.56], [0.982, 5.08, 19.648], [6.288, 1.827, 19.146], [8.73, 5.098, 22.064], [6.33, 5.16, 19.746], [8.73, 1.598, 22.064], [0.898, 6.843, 23.159], [7.616, 6.85, 21.769], [6.138, -0.15, 23.152], [4.847, 8.599, 23.516], [2.592, 8.517, 18.072], [0.899, 3.342, 23.159], [2.359, -0.158, 21.759], [4.887, 3.345, 21.564], [3.882, -0.233, 18.09], [7.607, 5.546, 16.026], [3.693, 5.099, 19.892], [6.14, 3.349, 23.152], [1.178, 6.811, 17.748], [8.036, 8.637, 16.011], [7.287, 5.1, 23.581], [3.808, 1.647, 19.877], [2.362, 3.345, 21.762], [10.103, 8.598, 23.536], [7.733, 8.587, 18.206], [8.717, 3.348, 17.939], [2.049, 1.591, 23.576], [6.394, 6.996, 17.88], [6.14, 6.85, 23.149], [3.693, 3.412, 17.96], [3.231, 8.6, 16.11], [5.124, 6.913, 19.535], [7.663, 5.135, 18.099], [1.098, 1.572, 19.664], [3.479, 1.594, 22.045], [7.29, 1.601, 23.586], [7.612, -0.149, 21.77], [5.118, 3.522, 19.459], [7.287, 8.601, 23.582], [3.478, 5.097, 22.044], [5.287, -0.009, 19.464], [2.359, 6.845, 21.757], [8.73, 8.6, 22.063], [8.991, 8.553, 19.929], [2.63, 5.174, 15.896], [1.374, -0.027, 17.655], [4.886, -0.152, 21.563], [10.107, 1.592, 23.533], [10.138, -0.162, 21.577], [10.406, 6.851, 19.474], [7.886, 1.474, 17.625], [10.447, -0.081, 16.539], [5.071, 6.192, 16.193], [1.166, 0.467, 13.974], [8.98, 6.824, 18.007], [7.076, 5.133, 13.699], [5.042, 2.93, 16.372], [0.402, 2.518, 12.528], [3.752, 1.563, 16.263], [3.7, 8.471, 19.881], [6.278, 8.678, 19.73], [2.043, 8.922, 14.195], [6.767, 0.331, 13.834], [5.121, -0.138, 15.845], [6.931, 3.012, 13.55], [8.84, 10.108, 14.166], [2.19, 2.912, 14.397], [9.212, 1.091, 15.919], [3.765, 6.721, 17.976], [9.497, 6.961, 15.813], [0.21, 8.92, 15.551]]}, "notes_on_the_results": {"known_limit": "Where our DFT code holds a lanthanide's 4f shell in the core, it uses pslibrary's PAW files with an added f projector. That projector was set by agreement with VASP, so a repeat in VASP isn't wholly independent. "}, "run_times": ["melt and quench of 2 cells with the learned potential PET-MAD, 64 runs (164 atoms): 3,313 to 5,301 s each on 4 vCPUs (AMD EPYC, Intel Xeon).", "r²SCAN relaxation in our DFT code, 128 runs (164 atoms): 157 to 1,051 s each on 16 vCPUs (AMD EPYC, Intel Xeon).", "HSE06 single point in our DFT code, 4 runs (164 atoms): 526 to 1,251 s each on 16 vCPUs (AMD EPYC, Intel Xeon)."]}